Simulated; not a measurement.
{"series": "Guests put into the same voids of amorphous WSi₂, in which only the guest changes", "guest": "Ge", "host": "amorphous WSi₂", "what": "One extra Ge atom, put in turn into each cell's roomiest void and the roomiest that lies 4.5 Å or more from that, and the lowest way that was found out of the place in which it comes to rest. That can be the site of a host atom, which it has pushed away. These are single hops, often uphill or with neighbours moving too, and not a path across the film.", "method": "Plane-wave PAW DFT in our DFT code, in neutral cells at the host's own lattice, with a Gaussian smearing of 0.1 eV and no vibrational terms. r²SCAN relaxed the atoms to about 0.025 eV/Å, and ran climbing-image elastic bands to 0.06, at the one k-point (¼, ¼, ¼) and without the program's default test that a top has only one unstable direction. Its energies are single points with a search for lower electronic states, on a shifted 2×2×2 mesh, with a smooth cutoff centred on 510 eV, and are extrapolated to no smearing. PBEsol and RPBE have the same structures, scaled to the host's volume in that functional, with no relaxation or search of their own, so a very low barrier can come out negative. They start from r²SCAN's state, or for a foreign guest from V to Ni afresh, with a moment on it.", "search": "The learned potential PET-MAD-S 1.6 let the guest fall, up to six times, to any lower state that it found within 2 Å or behind a barrier under 0.3 eV. It then pulled it in up to 16 directions until it rested in a well 2 Å or more away, and relaxed up to six of those paths. r²SCAN ran up to four of the lowest. From r²SCAN's start, another learned potential then made bands to up to 32 points around the guest, and r²SCAN ran up to three of the lowest. Where r²SCAN met a lower start, both searches proposed again from there, for up to six rounds in all. r²SCAN's lowest band from the last start that moves the guest 1.8 Å or more is given, with any that ends in a well preferred.", "definitions": "The solution energy is the cell's with the guest, less the host's and that of an atom of the guest's element. Where the host relaxed to a lower state once the guest was taken out, that state is the reference (host_settled_by_eV). The barrier is the path's top over its start, and the top over the element is the sum of those two. Any settling of the glass along the path counts in its top and end. Where the guest's resting place includes the chief moves of a still lower state, which the same cell reached once a guest was taken out in another run, that one is the reference (host_settled_in_another_run_by_eV). An element's reference is its crystal, relaxed in each functional: diamond-type Ge. A rate is (kT/h) exp(−barrier/kT), with that prefactor assumed, for a guest that is already at the start. It ignores the hop back, and so is no rate of diffusion. Neighbours lie within 0.45 Å of the sum of the two covalent radii. Charges and volumes are Bader's, and are null where the program warned of unstable basins at or beside the guest, and for Be, whose charges proved erratic. Moments are Hirshfeld's, and in a host that is otherwise no magnet a small one on the cell alone may be an artefact. atoms_near lists those within 3.6 Å of the guest, by their x, y and z from it in Å. band is at the one k-point, and gives each image's distance of the guest from its start in Å, and its energy in eV. Of the other bands, an unfinished one was usually stopped as too high, so its top is no saddle, and one to no well ends under 0.05 eV below its top. band's_warnings are the program's own codes. estimated_change_at_a_relaxed_volume_eV comes from the pressures and the bulk modulus, and isn't included in any value.", "lab_check": "This missed its check. It rests on three loose measurements of Cu's activation energy, with a mark of 25% on average. The last probably includes the energy of solution, and our mean top over the element is 58% under it. We found no value that we could use for amorphous Ta–N, Ta–Si–N, Ti–Si–N, W–N or a carbide. In 32 scored cases in metallic glasses the same barrier was on average 53% off, and too low in all. So these single hops' barriers and rates shouldn't be taken for those of long-range diffusion. No solution energy was checked.", "known_errors": "Sites differ, so in nitrides and carbides a case's mean solution energy has a standard error of about 0.24 eV (34% of its typical size), and its mean barrier one of 0.23 eV (18%). In other hosts those are 0.16 eV (26%) and 0.18 eV (16%). A missed path leaves a barrier too high, and a missed site leaves a solution energy too high and usually its barrier too low. A settling of the glass that no run exposed counts as binding, and leaves a solution energy too low. The later rounds of the search lowered the first round's top by over 0.1 eV in 161 of 791 voids. In 5% of hops the motion across the top is chiefly the host's, so the barrier of the guest's own step may differ. In 15 cases, a search twice as hard from another seed moved 90 solution energies by a mean of 0.24 eV (31% of their mean size): 22 down and 14 up by over 0.1 eV, and at worst by 2.0. It moved 88 barriers by a mean of 0.29 eV (22% of their mean size): 22 down and 24 up by over 0.1 eV, and at worst by 2.5. It moved those 15 cases' mean barriers by a mean of 0.16 eV (12% of their mean size). Going from the one k-point to the mesh moved 1309 barriers of voids and vacancies by a mean of 0.05 eV (5% of their mean size), and a 3×3×3 mesh then moved 16 voids' barriers by a mean of 0.02 eV (1% of their mean size). VASP's r²SCAN, on the same structures, differed from 23 barriers by a mean of 0.005 eV (0.5% of their mean size). The test of a top's order left 13 voids' barriers unchanged, 12 of them in metallic glasses. Three more, in trial cells of nitrides, gave no comparison, as the repeat found a lower start. No larger cell was tried.", "the_host": {"cells": "3 periodic cells with no surface, chosen from four or five for a low energy and no strong Bragg peak, though so small a cell can be partly ordered or demixed. Learned potentials quenched them from the melt (NEP89, under 1 GPa, at about 2 and 10 K/ps). The learned PET-MAD-S 1.6 annealed each briefly and kept whichever of 580 or more local disturbances, swaps of unlike atoms among them, lowered it, and r²SCAN relaxed it to about zero stress. Such a glass can still settle further, and a deposited film can be more porous, less pure or crystalline.", "atoms_in_a_cell": {"Si": 72, "W": 36}, "in_r²SCAN_without_spin": {"density_g_cm3": 9.02, "one_cell's_rough_bulk_modulus_GPa": 180, "states_at_the_Fermi_level_per_eV_and_atom": 0.32, "mean_Bader_charges_e": {"Si": -0.1, "W": 0.2}}}, "over_the_voids": {"solution_energy_eV": {"count": 6, "r²SCAN's_range": [1.58], "r²SCAN's_standard_error": 0.15, "methods'_agreement_beyond_0.05_eV": {"on_each_member's_sign": {"agree": 6, "disagree": 0}, "on_each_pair's_order": {"agree": 14, "disagree": 0, "too_close_to_tell": 1}}}, "barrier_eV": {"count": 6, "r²SCAN's_range": [0.41], "r²SCAN's_standard_error": 0.13, "methods'_agreement_beyond_0.05_eV": {"on_each_member's_sign": {"agree": 6, "disagree": 0}, "on_each_pair's_order": {"agree": 12, "disagree": 1, "too_close_to_tell": 2}}}, "top_over_the_element_eV": {"count": 6, "r²SCAN's_range": [1.45], "r²SCAN's_standard_error": 0.18, "methods'_agreement_beyond_0.05_eV": {"on_each_member's_sign": {"agree": 6, "disagree": 0}, "on_each_pair's_order": {"agree": 14, "disagree": 1}}}}, "voids": [{"cell": 1, "solution_energy_eV": {"r²SCAN": 1.58, "PBEsol": 1.37, "RPBE": 1.59}, "barrier_eV": {"r²SCAN": 0.41, "PBEsol": 0.26, "RPBE": 0.27}, "top_over_the_element_eV": {"r²SCAN": 1.99, "PBEsol": 1.63, "RPBE": 1.85}, "end_over_start_eV": {"r²SCAN": 0.02, "PBEsol": 0.05, "RPBE": -0.05}, "log10_of_the_hop's_rate_per_s": {"100 °C": {"r²SCAN": 7.4, "PBEsol": 9.3, "RPBE": 9.3, "spread": 1.9}, "400 °C": {"r²SCAN": 10.1, "PBEsol": 11.2, "RPBE": 11.2, "spread": 1.1}}, "host_settled_by_eV": {"r²SCAN": 0.26}, "in_r²SCAN": {"start's_distance_from_the_void_Å": 1.3, "at_the_start": {"neighbours": {"Si": {"count": 4, "shortest_Å": 2.44, "mean_Å": 2.49}, "W": {"count": 3, "shortest_Å": 2.67, "mean_Å": 2.83}}, "charge_e": -0.24, "volume_Å³": 16.2, "moment_μB": 0.0}, "host_atoms_displaced_over_1_Å_at_the_start": {"Si": 3}, "rise_in_the_cell's_pressure_on_insertion_GPa": 1.83, "estimated_change_at_a_relaxed_volume_eV": {"solution_energy": -0.11, "barrier": 0.01}, "at_the_top": {"neighbours": {"Si": {"count": 4, "shortest_Å": 2.38, "mean_Å": 2.41}, "W": {"count": 3, "shortest_Å": 2.72, "mean_Å": 2.87}}, "charge_e": -0.28, "volume_Å³": 15.6, "moment_μB": 0.0}, "moving_most_across_the_top": "the guest", "at_the_end": {"neighbours": {"Si": {"count": 3, "shortest_Å": 2.48, "mean_Å": 2.53}, "W": {"count": 3, "shortest_Å": 2.47, "mean_Å": 2.61}}, "charge_e": -0.21, "volume_Å³": 15.5, "moment_μB": 0.0}, "jump_Å": 2.73, "neighbours_left_behind": 5, "other_atoms_that_moved_over_1_Å": ["Si 1.4", "Si 1.2"], "band": [[0.0, 0.0], [0.2, 0.15], [0.5, 0.34], [0.6, 0.39], [0.9, 0.22], [1.1, 0.08], [1.4, 0.18], [1.7, 0.29], [2.2, 0.18], [2.7, -0.04]], "other_bands'_tops_eV": ["0.56", "0.59", "0.70", "1.36 (unfinished)", "1.42 (unfinished)"], "moved_with_spin": false, "rise_in_the_cell's_pressure_from_start_to_top_GPa": -0.12}}, {"cell": 1, "took_the_site_of_a_host_atom": "Si", "barrier_eV": {"PBEsol": 1.21, "RPBE": 1.22}, "end_over_start_eV": {"PBEsol": 0.45, "RPBE": 0.52}, "log10_of_the_hop's_rate_per_s": {"100 °C": {"r²SCAN": -5.8, "PBEsol": -3.4, "RPBE": -3.6, "spread": 2.4}, "400 °C": {"r²SCAN": 2.8, "PBEsol": 4.1, "RPBE": 4.0, "spread": 1.3}}, "in_r²SCAN": {"start's_distance_from_the_void_Å": 3.1, "at_the_start": {"neighbours": {"Si": {"count": 3, "shortest_Å": 2.44, "mean_Å": 2.52}, "W": {"count": 3, "shortest_Å": 2.69, "mean_Å": 2.85}}, "charge_e": null, "moment_μB": 0.0, "atoms_near": "Si -0.35 -1.67 1.75; Si 0.47 2.41 -0.26; Si -0.49 -1.08 -2.35; W 1.95 -1.67 0.82; Si -2.41 -1.13 -0.86; W -2.43 0.02 1.48; Si 2.81 0.64 0.43; Si -0.87 2.02 1.94; W -0.49 -2.93 -0.59; W 0.22 1.21 -3.09; Si 1.99 0.14 2.79; Si 2.53 0.32 -2.34; Si -1.80 2.61 -1.64"}, "host_atoms_displaced_over_1_Å_at_the_start": {"Si": 2}, "rise_in_the_cell's_pressure_on_insertion_GPa": 2.18, "estimated_change_at_a_relaxed_volume_eV": {"solution_energy": -0.13, "barrier": 0.02}, "at_the_top": {"neighbours": {"Si": {"count": 2, "shortest_Å": 2.64, "mean_Å": 2.66}, "W": {"count": 5, "shortest_Å": 2.68, "mean_Å": 2.77}}, "charge_e": -0.2, "volume_Å³": 16.6, "moment_μB": 0.0}, "moving_most_across_the_top": "Si, 2.7 Å from the guest", "at_the_end": {"neighbours": {"Si": {"count": 2, "shortest_Å": 2.67, "mean_Å": 2.7}, "W": {"count": 5, "shortest_Å": 2.64, "mean_Å": 2.72}}, "charge_e": -0.22, "volume_Å³": 16.8, "moment_μB": 0.0}, "jump_Å": 2.54, "neighbours_left_behind": 3, "other_atoms_that_moved_over_1_Å": ["Si 2.9", "Si 2.1", "Si 1.3"], "band": [[0.0, 0.0], [0.2, 0.05], [0.4, -0.02], [0.3, 0.16], [1.0, 0.56], [1.4, 0.81], [1.6, 1.12], [2.1, 1.02], [2.4], [2.4, 0.83], [2.5, 0.48]], "band's_warnings": ["neb_end_point"], "other_bands'_tops_eV": ["1.29", "1.31", "1.67 (unfinished)", "2.10 (unfinished)", "3.47 (unfinished)"], "moved_with_spin": false, "rise_in_the_cell's_pressure_from_start_to_top_GPa": -0.15}}, {"cell": 2, "doubts": ["Some of these results are doubtful; see the notes after them."], "barrier_eV": {"RPBE": 0.66}, "end_over_start_eV": {"PBEsol": -0.33, "RPBE": -0.39}, "log10_of_the_hop's_rate_per_s": {"100 °C": {"r²SCAN": 3.4, "PBEsol": 2.6, "RPBE": 4.0, "spread": 1.4}, "400 °C": {"r²SCAN": 7.9, "PBEsol": 7.4, "RPBE": 8.2, "spread": 0.8}}, "host_settled_by_eV": {"r²SCAN": 0.26}, "in_r²SCAN": {"start's_distance_from_the_void_Å": 0.7, "at_the_start": {"neighbours": {"Si": {"count": 3, "shortest_Å": 2.53, "mean_Å": 2.58}, "W": {"count": 3, "shortest_Å": 2.69, "mean_Å": 2.73}}, "charge_e": -0.12, "volume_Å³": 16.1, "moment_μB": 0.0}, "host_atoms_displaced_over_1_Å_at_the_start": {}, "rise_in_the_cell's_pressure_on_insertion_GPa": 0.6, "estimated_change_at_a_relaxed_volume_eV": {"solution_energy": -0.04, "barrier": -0.07}, "at_the_top": {"neighbours": {"Si": {"count": 3, "shortest_Å": 2.52, "mean_Å": 2.55}, "W": {"count": 4, "shortest_Å": 2.57, "mean_Å": 2.76}}, "charge_e": -0.2, "volume_Å³": 17.7, "moment_μB": 0.0}, "moving_most_across_the_top": "Si, 4.7 Å from the guest", "at_the_end": {"neighbours": {"Si": {"count": 4, "shortest_Å": 2.5, "mean_Å": 2.64}, "W": {"count": 4, "shortest_Å": 2.55, "mean_Å": 2.75}}, "charge_e": -0.2, "volume_Å³": 16.9, "moment_μB": 0.0}, "jump_Å": 2.94, "neighbours_left_behind": 5, "other_atoms_that_moved_over_1_Å": ["Si 2.6", "Si 1.9", "Si 1.1"], "band": [[0.0, 0.0], [0.5, 0.16], [1.3, 0.11], [1.5, 0.36], [1.7, 0.37], [1.9, 0.68], [2.0, 0.61], [2.5, 0.2], [2.6, -0.15], [2.9, -0.21], [2.9, -0.46]], "other_bands'_tops_eV": ["1.07", "0.88 (unfinished)", "1.28 (unfinished)", "1.42 (unfinished)", "1.65 (unfinished)"], "moved_with_spin": false, "rise_in_the_cell's_pressure_from_start_to_top_GPa": 0.7}, "notes_on_the_results": {"doubts": ["The motion across the top is chiefly that of other atoms, so the barrier of the hopping atom's own step may differ."]}}, {"cell": 2, "doubts": ["Some of these results are doubtful; see the notes after them."], "barrier_eV": {"PBEsol": 0.93, "RPBE": 0.85}, "end_over_start_eV": {"PBEsol": 0.5, "RPBE": 0.51}, "log10_of_the_hop's_rate_per_s": {"100 °C": {"r²SCAN": 2.7, "PBEsol": 0.4, "RPBE": 1.4, "spread": 2.3}, "400 °C": {"r²SCAN": 7.5, "PBEsol": 6.2, "RPBE": 6.8, "spread": 1.3}}, "host_settled_in_another_run_by_eV": {"r²SCAN": 0.27}, "in_r²SCAN": {"start's_distance_from_the_void_Å": 1.6, "at_the_start": {"neighbours": {"Si": {"count": 5, "shortest_Å": 2.43, "mean_Å": 2.59}, "W": {"count": 2, "shortest_Å": 2.83, "mean_Å": 2.98}}, "charge_e": -0.17, "volume_Å³": 17.2, "moment_μB": 0.0}, "host_atoms_displaced_over_1_Å_at_the_start": {"Si": 3}, "rise_in_the_cell's_pressure_on_insertion_GPa": 1.26, "estimated_change_at_a_relaxed_volume_eV": {"solution_energy": -0.11, "barrier": -0.01}, "at_the_top": {"neighbours": {"Si": {"count": 4, "shortest_Å": 2.44, "mean_Å": 2.46}, "W": {"count": 2, "shortest_Å": 2.7, "mean_Å": 2.76}}, "charge_e": -0.22, "volume_Å³": 16.9, "moment_μB": 0.0}, "moving_most_across_the_top": "Si, 5.2 Å from the guest", "at_the_end": {"neighbours": {"Si": {"count": 3, "shortest_Å": 2.51, "mean_Å": 2.64}, "W": {"count": 3, "shortest_Å": 2.59, "mean_Å": 2.66}}, "charge_e": -0.2, "volume_Å³": 16.4, "moment_μB": 0.0}, "jump_Å": 2.52, "neighbours_left_behind": 5, "other_atoms_that_moved_over_1_Å": ["W 1.8", "Si 1.7", "Si 1.2"], "band": [[0.0, 0.0], [0.0, 0.02], [0.7, 0.22], [1.3, 0.88], [1.3], [1.1, 0.27], [2.1, 0.44], [2.5, 0.23], [2.5, 0.25], [2.5, 0.81], [2.5, 0.7]], "band's_warnings": ["neb_end_point"], "other_bands'_tops_eV": ["1.03", "1.27", "1.33", "1.28 (unfinished)", "1.34 (unfinished)", "1.81 (unfinished)"], "moved_with_spin": false, "rise_in_the_cell's_pressure_from_start_to_top_GPa": 0.06}, "notes_on_the_results": {"doubts": ["The motion across the top is chiefly that of other atoms, so the barrier of the hopping atom's own step may differ."]}}, {"cell": 3, "doubts": ["Some of these results are doubtful; see the notes after them."], "solution_energy_eV": {"r²SCAN": 1.49, "PBEsol": 1.27, "RPBE": 1.31}, "barrier_eV": {"r²SCAN": 0.94, "RPBE": 0.92}, "top_over_the_element_eV": {"r²SCAN": 2.43, "PBEsol": 2.18, "RPBE": 2.24}, "end_over_start_eV": {"r²SCAN": 0.36, "PBEsol": 0.41, "RPBE": 0.4}, "log10_of_the_hop's_rate_per_s": {"100 °C": {"r²SCAN": 0.2, "PBEsol": 0.6, "RPBE": 0.4, "spread": 0.4}, "400 °C": {"r²SCAN": 6.1, "PBEsol": 6.3, "RPBE": 6.2, "spread": 0.2}}, "in_r²SCAN": {"start's_distance_from_the_void_Å": 3.0, "at_the_start": {"neighbours": {"Si": {"count": 4, "shortest_Å": 2.48, "mean_Å": 2.61}, "W": {"count": 3, "shortest_Å": 2.66, "mean_Å": 2.69}}, "charge_e": -0.05, "volume_Å³": 15.0, "moment_μB": 0.0}, "host_atoms_displaced_over_1_Å_at_the_start": {"Si": 5}, "rise_in_the_cell's_pressure_on_insertion_GPa": 2.61, "estimated_change_at_a_relaxed_volume_eV": {"solution_energy": -0.19, "barrier": 0.02}, "at_the_top": {"neighbours": {"Si": {"count": 2, "shortest_Å": 2.28, "mean_Å": 2.4}, "W": {"count": 3, "shortest_Å": 2.65, "mean_Å": 2.66}}, "charge_e": -0.14, "volume_Å³": 14.9, "moment_μB": 0.0}, "moving_most_across_the_top": "Si, 2.3 Å from the guest", "at_the_end": {"neighbours": {"Si": {"count": 4, "shortest_Å": 2.48, "mean_Å": 2.53}, "W": {"count": 3, "shortest_Å": 2.78, "mean_Å": 2.91}}, "charge_e": -0.15, "volume_Å³": 17.1, "moment_μB": 0.0}, "jump_Å": 2.11, "neighbours_left_behind": 4, "other_atoms_that_moved_over_1_Å": ["Si 2.1", "Si 1.5"], "band": [[0.0, 0.0], [0.1, -0.01], [0.3, 0.9], [0.2, 0.59], [1.0, 0.44], [1.1, 0.71], [2.1, 0.43]], "band's_warnings": ["neb_end_point"], "other_bands'_tops_eV": ["1.25", "1.26", "1.13 (unfinished)", "1.45 (unfinished)", "1.87 (unfinished)"], "moved_with_spin": false, "rise_in_the_cell's_pressure_from_start_to_top_GPa": -0.12}, "notes_on_the_results": {"doubts": ["The motion across the top is chiefly that of other atoms, so the barrier of the hopping atom's own step may differ."]}}, {"cell": 3, "solution_energy_eV": {"PBEsol": 0.24, "RPBE": 0.53}, "barrier_eV": {"r²SCAN": 0.89, "PBEsol": 0.74, "RPBE": 0.68}, "top_over_the_element_eV": {"r²SCAN": 1.45, "PBEsol": 0.98, "RPBE": 1.21}, "end_over_start_eV": {"r²SCAN": 0.56, "PBEsol": 0.44, "RPBE": 0.4}, "log10_of_the_hop's_rate_per_s": {"100 °C": {"r²SCAN": 0.9, "PBEsol": 2.8, "RPBE": 3.7, "spread": 2.8}, "400 °C": {"r²SCAN": 6.5, "PBEsol": 7.6, "RPBE": 8.1, "spread": 1.6}}, "in_r²SCAN": {"start's_distance_from_the_void_Å": 0.8, "at_the_start": {"neighbours": {"Si": {"count": 2, "shortest_Å": 2.49, "mean_Å": 2.51}, "W": {"count": 4, "shortest_Å": 2.52, "mean_Å": 2.68}}, "charge_e": -0.23, "volume_Å³": 15.6, "moment_μB": 0.0}, "host_atoms_displaced_over_1_Å_at_the_start": {"Si": 1}, "rise_in_the_cell's_pressure_on_insertion_GPa": 1.65, "estimated_change_at_a_relaxed_volume_eV": {"solution_energy": -0.08, "barrier": -0.01}, "at_the_top": {"neighbours": {"Si": {"count": 4, "shortest_Å": 2.39, "mean_Å": 2.53}, "W": {"count": 3, "shortest_Å": 2.56, "mean_Å": 2.79}}, "charge_e": -0.25, "volume_Å³": 15.7, "moment_μB": 0.0}, "moving_most_across_the_top": "the guest", "at_the_end": {"neighbours": {"Si": {"count": 3, "shortest_Å": 2.47, "mean_Å": 2.62}, "W": {"count": 4, "shortest_Å": 2.68, "mean_Å": 2.78}}, "charge_e": -0.14, "volume_Å³": 16.0, "moment_μB": 0.0}, "jump_Å": 2.35, "neighbours_left_behind": 4, "other_atoms_that_moved_over_1_Å": ["Si 1.4", "Si 1.2"], "band": [[0.0, 0.0], [0.0, 0.11], [0.0, 0.07], [0.4, 0.4], [1.2, 0.93], [1.9, 0.65], [2.4, 0.57]], "other_bands'_tops_eV": ["1.19", "1.20", "2.12 (to no well)", "1.67 (unfinished)", "1.78 (unfinished)"], "moved_with_spin": false, "rise_in_the_cell's_pressure_from_start_to_top_GPa": 0.15}}], "run_times": ["a search for paths on the learned potential PET-MAD-S 1.6 (109 atoms): 4,827 s on 16 vCPUs (AMD EPYC).", "r²SCAN relaxations and elastic bands in our DFT code, for a guest in a void, 17 runs (109 atoms): 38 to 104 s each on one H100.", "searches for saddles and their ends with a learned potential, and not DFT, 7 runs (109 atoms): 37 to 149 s each on one shared H100.", "searches for lower electronic states, and single points in r²SCAN, PBEsol and RPBE, in our DFT code, 9 runs (108 to 109 atoms): 24 to 84 s each on one H100.", "a search for paths on the learned potential PET-MAD-S 1.6, 4 runs (109 atoms): 1,731 to 2,568 s each on 4 vCPUs (AMD EPYC).", "r²SCAN relaxation of an element's crystal in our DFT code (2 atoms): 7 s on 8 vCPUs (AMD EPYC).", "PBEsol relaxation of an element's crystal in our DFT code (2 atoms): 6 s on 8 vCPUs (AMD EPYC).", "RPBE relaxation of an element's crystal in our DFT code (2 atoms): 7 s on 8 vCPUs (AMD EPYC).", "searches for lower electronic states, and single points in r²SCAN, PBEsol and RPBE, in our DFT code, 2 runs (108 atoms): 21 to 27 s each on one H200."]}